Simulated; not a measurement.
{"material": "amorphous SiO₂/largely crystalline HfO₂ with an oxide layer of 75% Na and 25% In", "family": "dipole layers between amorphous silica and largely crystalline hafnia", "design": {"dopant": "In", "codopant": "Na", "share": 75}, "added_cations_1e14_per_cm2": {"In": 1.81, "Na": 5.44}, "method": "Learned potentials made this structure. NEP89 quenched the two films, and PET-MAD relaxed them, and then, with every mass set to 25 u, melted the middle of the stack at 5000 K, held it at 3200 K for 4.5 ps, cooled it to 1400 K in 9 ps and then to 100 K, and relaxed it. r²SCAN at 500 eV (PAW, Γ point, dipole correction) then relaxed it for up to 12 steps, towards 0.12 eV/Å. Atoms tagged 0 stayed where the potentials put them, and those tagged 2 moved as one body. The undoped stacks' and crystalline oxides' values were calculated beforehand in the DFT code, with the same PAW files. A threshold shift is the vacuum step of a blank, which is the same stack with a layer of HfO₂, less this stack's.", "check_against_measurements": "This method missed its check: for six elements, differences between mean shifts were 0.32 V off, where 0.25 was allowed and predicting no change gives 0.44. That supports a large change's direction, and not its size. The other quantities are unchecked. No measured shift was compared for In. No measured shift was compared for Na.", "limits": "There is no silicon channel, gate metal or fixed charge, and the layer was put at the interface by hand. The potentials have no explicit long-range electrostatics. PET-MAD's energies favour large dipoles more than r²SCAN's do, so it probably exaggerates differences between layers. The slab's free faces can set its gap. The melt's height is fixed by an assumed volume for each oxide, which the added thickness mostly repeats.", "note": "This is one small glass. Its step scatters from glass to glass by 0.6 to 1.2 V, depending on the layer, so only the mean of many is a prediction. A state's shares are as the DFT code divides it among the atoms, and another division would give other shares.", "zero_of_the_shifts": "The blank only adds HfO₂ to HfO₂, which should shift nothing, yet its vacuum step lies 0.26 ± 0.05 V from that of the stack with no layer, for an unknown cause. So the zero of these shifts is unsure by about that much, and those from the blank were mostly more negative than the measured ones.", "threshold_shift_of_all_cells_V": {"mean": -1.382, "standard_error": 0.087, "cells": 126, "mean_from_the_stack_with_no_layer": -1.115}, "r2SCAN": {"vacuum_step_hafnia_less_silica_eV": -0.673, "slab_gap_eV": 4.08, "highest_filled_state_shares": {"O": 0.93, "Si": 0.02, "Hf": 0.03, "In": 0.0, "Na": 0.01}, "lowest_empty_state_shares": {"O": 0.56, "Si": 0.06, "Hf": 0.1, "In": 0.2, "Na": 0.09}, "threshold_shift_V": -0.723, "largest_force_left_eV_per_angstrom": 0.095, "dopants": {"In": {"effective_coordination_number": 4.47, "oxygen_bond_angstrom": 2.076, "share_of_its_oxygens_on_Si": 0.56, "share_of_its_oxygens_on_Hf": 0.44}, "Na": {"effective_coordination_number": 3.98, "oxygen_bond_angstrom": 2.395, "share_of_its_oxygens_on_Si": 0.7, "share_of_its_oxygens_on_Hf": 0.39}}, "Si_O_Si_bridges": 41, "oxygens_on_one_Si": 14, "O_O_bonds": 0}, "structure_from_the_learned_potentials": {"cell_angstrom": [10.5, 10.5, 28.0], "elements": "O O Si O Si O O O O O Si Si O O O O O O O Si O O Si O O O O O Si O O O O Si O Si O Si O O Si O O O Si O O O Si O Si Si Si Si Si O O O O O O O O O Si Si Si Si O Si O Si O O O Hf O O O O O O O Hf Hf O O O O O Hf Hf O O O O O O Hf Hf O O Hf O Hf O O Hf Hf O Hf Hf O O Hf O Hf O O Hf O O O O O O Hf O Hf O O Hf O O O Hf O Hf Hf O O Hf Hf O In Na O Na O O O In Na Na O Na O Na", "tags": "11101100100001111100010011001010101110101001101101000000001100000111111121221212111222211121221111211111122112211222122221212222112211121122211211111111111111", "positions_angstrom": [[2.281, 5.045, 14.451], [10.28, 4.043, 9.282], [1.986, 0.586, 9.32], [2.556, 7.418, 8.535], [0.012, 2.809, 10.391], [7.116, 0.946, 13.208], [2.048, 0.667, 7.708], [3.734, 3.728, 5.774], [1.446, 9.587, 9.664], [0.396, 8.59, 7.49], [4.088, 7.032, 8.184], [5.14, 9.681, 6.655], [4.251, 5.845, 7.097], [2.635, 0.133, 12.685], [4.945, 9.898, 11.641], [6.87, 3.342, 12.339], [0.459, 7.224, 9.876], [0.413, 5.882, 11.939], [7.866, 5.01, 7.385], [4.957, 4.532, 6.458], [5.914, 10.472, 7.857], [8.226, 10.5, 9.134], [1.022, 4.642, 8.348], [4.654, 8.32, 7.394], [6.606, 1.489, 10.521], [6.398, 8.68, 9.869], [7.579, 8.41, 7.686], [7.849, 2.363, 8.124], [3.829, 1.588, 17.945], [9.134, 9.117, 5.613], [0.565, 3.067, 11.853], [1.551, 3.405, 7.436], [7.122, 4.285, 9.762], [1.189, 8.236, 8.838], [7.388, 8.838, 12.271], [1.423, 6.172, 10.752], [5.19, 7.45, 11.94], [7.139, 3.821, 8.204], [2.866, 6.618, 11.381], [9.204, 5.132, 5.242], [2.139, 6.303, 15.435], [6.347, 9.361, 5.58], [3.873, 10.435, 5.982], [1.962, 5.12, 9.58], [6.051, 8.751, 11.447], [7.524, 7.031, 5.499], [5.094, 4.908, 11.417], [0.917, 1.702, 9.681], [2.306, 0.413, 6.124], [3.346, 0.826, 10.137], [7.704, 5.474, 5.836], [7.001, 9.549, 8.68], [0.225, 5.644, 5.63], [2.143, 3.384, 5.894], [7.676, 8.526, 6.06], [5.615, 3.677, 7.675], [6.231, 4.824, 5.43], [2.024, 1.841, 5.39], [4.807, 6.571, 9.512], [9.065, 2.079, 10.554], [0.423, 7.21, 5.174], [0.58, 5.734, 7.223], [1.295, 9.807, 5.458], [1.266, 4.502, 5.065], [0.193, 8.676, 5.898], [4.45, 6.329, 11.072], [6.733, 4.636, 11.351], [7.911, 1.531, 9.566], [7.704, 5.774, 11.81], [6.315, 1.809, 12.138], [4.683, 1.835, 12.261], [3.791, 0.559, 11.711], [9.203, 6.948, 21.1], [0.439, 0.371, 19.275], [7.453, 9.7, 22.874], [5.706, 8.412, 22.494], [3.794, 0.691, 19.307], [2.207, 4.428, 20.911], [0.66, 7.014, 15.398], [3.957, 2.018, 22.933], [5.252, 2.443, 17.83], [5.874, 10.393, 17.298], [4.023, 5.228, 19.145], [9.209, 3.169, 22.498], [0.454, 0.584, 21.4], [5.711, 4.42, 20.914], [0.459, 2.018, 22.927], [1.577, 9.036, 16.84], [7.626, 8.242, 18.76], [3.323, 0.476, 16.865], [9.204, 8.412, 22.493], [9.27, 9.597, 18.803], [3.95, 9.702, 22.868], [7.454, 7.26, 22.921], [5.063, 9.552, 14.77], [9.24, 9.634, 14.245], [10.426, 3.338, 17.789], [7.461, 7.59, 15.118], [7.455, 5.829, 21.394], [7.139, 1.44, 17.583], [7.509, 0.289, 19.292], [9.393, 8.426, 17.019], [5.854, 9.159, 18.844], [7.86, 2.331, 15.987], [2.067, 9.694, 18.738], [3.952, 7.262, 22.92], [3.955, 4.457, 22.866], [2.228, 4.524, 18.689], [10.356, 9.792, 15.776], [0.45, 9.703, 22.865], [3.953, 5.831, 21.394], [7.414, 7.004, 16.93], [7.403, 5.601, 19.319], [7.459, 2.016, 22.935], [3.955, 0.584, 21.406], [0.456, 4.459, 22.862], [4.131, 8.955, 16.344], [5.709, 9.67, 20.916], [2.206, 6.95, 21.096], [5.709, 3.166, 22.501], [2.208, 1.698, 21.112], [9.799, 3.809, 14.692], [5.704, 6.944, 21.104], [0.501, 8.309, 19.062], [2.202, 9.674, 20.91], [9.207, 4.423, 20.911], [2.208, 3.17, 22.496], [5.708, 1.695, 21.119], [9.852, 2.466, 16.102], [7.593, 3.104, 18.707], [9.206, 1.698, 21.114], [7.456, 0.581, 21.407], [0.48, 5.56, 19.23], [9.183, 5.853, 17.334], [6.409, 5.198, 16.91], [2.204, 8.414, 22.49], [3.813, 8.71, 18.608], [5.903, 4.413, 18.612], [0.454, 5.833, 21.389], [7.459, 4.456, 22.869], [9.199, 9.673, 20.914], [9.133, 4.474, 18.811], [0.331, 7.032, 17.479], [0.455, 7.263, 22.916], [7.08, 9.523, 14.21], [9.422, 0.784, 12.661], [0.583, 1.111, 15.347], [7.388, 4.079, 14.564], [9.149, 0.434, 17.144], [3.3, 7.419, 15.293], [2.061, 5.79, 17.071], [0.658, 4.44, 13.363], [8.752, 6.224, 9.878], [2.813, 1.19, 14.618], [5.591, 7.841, 17.219], [8.794, 7.22, 13.162], [2.73, 2.785, 18.004], [3.483, 8.517, 13.19]]}, "structure_after_r2SCAN": {"cell_angstrom": [10.5, 10.5, 28.0], "elements": "O O Si O Si O O O O O Si Si O O O O O O O Si O O Si O O O O O Si O O O O Si O Si O Si O O Si O O O Si O O O Si O Si Si Si Si Si O O O O O O O O O Si Si Si Si O Si O Si O O O Hf O O O O O O O Hf Hf O O O O O Hf Hf O O O O O O Hf Hf O O Hf O Hf O O Hf Hf O Hf Hf O O Hf O Hf O O Hf O O O O O O Hf O Hf O O Hf O O O Hf O Hf Hf O O Hf Hf O In Na O Na O O O In Na Na O Na O Na", "tags": "11101100100001111100010011001010101110101001101101000000001100000111111121221212111222211121221111211111122112211222122221212222112211121122211211111111111111", "positions_angstrom": [[2.274, 5.201, 14.415], [10.281, 4.052, 9.285], [1.97, 0.596, 9.317], [2.556, 7.418, 8.535], [-0.005, 2.81, 10.391], [7.114, 1.015, 13.171], [2.048, 0.667, 7.708], [3.734, 3.728, 5.774], [1.464, 9.585, 9.665], [0.396, 8.59, 7.49], [4.088, 7.032, 8.184], [5.14, 9.681, 6.655], [4.251, 5.845, 7.097], [2.606, 0.206, 12.652], [4.906, 9.938, 11.592], [6.865, 3.388, 12.314], [0.456, 7.218, 9.857], [0.386, 5.868, 11.879], [7.866, 5.01, 7.385], [4.957, 4.532, 6.458], [5.914, 10.472, 7.857], [8.218, 10.504, 9.147], [1.022, 4.642, 8.348], [4.654, 8.32, 7.394], [6.578, 1.527, 10.495], [6.375, 8.694, 9.862], [7.579, 8.41, 7.686], [7.849, 2.363, 8.124], [3.798, 1.846, 17.852], [9.134, 9.117, 5.613], [0.533, 3.071, 11.863], [1.551, 3.405, 7.436], [7.12, 4.316, 9.755], [1.189, 8.236, 8.838], [7.352, 8.893, 12.26], [1.426, 6.175, 10.727], [5.159, 7.494, 11.939], [7.139, 3.821, 8.204], [2.851, 6.632, 11.373], [9.204, 5.132, 5.242], [2.113, 6.483, 15.372], [6.347, 9.361, 5.58], [3.873, 10.435, 5.982], [1.974, 5.119, 9.567], [6.02, 8.792, 11.437], [7.524, 7.031, 5.499], [5.077, 4.935, 11.419], [0.874, 1.69, 9.672], [2.306, 0.413, 6.124], [3.33, 0.892, 10.112], [7.704, 5.474, 5.836], [7.001, 9.549, 8.68], [0.225, 5.644, 5.63], [2.143, 3.384, 5.894], [7.676, 8.526, 6.06], [5.615, 3.677, 7.675], [6.231, 4.824, 5.43], [2.024, 1.841, 5.39], [4.803, 6.584, 9.517], [9.038, 2.11, 10.557], [0.423, 7.21, 5.174], [0.58, 5.734, 7.223], [1.295, 9.807, 5.458], [1.266, 4.502, 5.065], [0.193, 8.676, 5.898], [4.439, 6.358, 11.076], [6.718, 4.681, 11.337], [7.9, 1.536, 9.568], [7.667, 5.828, 11.823], [6.302, 1.866, 12.109], [4.671, 1.882, 12.239], [3.774, 0.615, 11.682], [9.178, 7.218, 21.016], [0.418, 0.637, 19.187], [7.428, 9.97, 22.789], [5.68, 8.682, 22.41], [3.776, 0.965, 19.222], [2.182, 4.698, 20.826], [0.641, 7.203, 15.321], [3.932, 2.288, 22.848], [5.217, 2.7, 17.734], [5.851, 10.646, 17.203], [3.989, 5.478, 19.067], [9.184, 3.439, 22.414], [0.429, 0.854, 21.315], [5.686, 4.69, 20.829], [0.434, 2.288, 22.843], [1.588, 9.278, 16.742], [7.604, 8.504, 18.689], [3.302, 0.738, 16.768], [9.178, 8.682, 22.408], [9.246, 9.857, 18.717], [3.925, 9.972, 22.784], [7.429, 7.53, 22.836], [5.029, 9.709, 14.703], [9.235, 9.781, 14.185], [10.381, 3.57, 17.717], [7.452, 7.741, 15.085], [7.43, 6.099, 21.31], [7.098, 1.702, 17.499], [7.482, 0.551, 19.202], [9.388, 8.675, 16.95], [5.837, 9.432, 18.762], [7.816, 2.578, 15.901], [2.038, 9.953, 18.659], [3.927, 7.532, 22.836], [3.93, 4.727, 22.782], [2.201, 4.768, 18.628], [10.35, 10.012, 15.694], [0.425, 9.973, 22.78], [3.928, 6.101, 21.31], [7.374, 7.212, 16.913], [7.371, 5.861, 19.222], [7.434, 2.286, 22.851], [3.93, 0.854, 21.322], [0.431, 4.729, 22.777], [4.08, 9.157, 16.279], [5.684, 9.94, 20.831], [2.18, 7.22, 21.012], [5.684, 3.436, 22.416], [2.182, 1.968, 21.028], [9.748, 4.029, 14.647], [5.679, 7.214, 21.019], [0.484, 8.571, 18.973], [2.177, 9.944, 20.826], [9.182, 4.693, 20.826], [2.183, 3.44, 22.412], [5.683, 1.965, 21.034], [9.808, 2.67, 16.044], [7.552, 3.355, 18.638], [9.18, 1.968, 21.03], [7.431, 0.851, 21.323], [0.451, 5.819, 19.147], [9.159, 6.09, 17.264], [6.364, 5.424, 16.842], [2.179, 8.684, 22.405], [3.788, 8.987, 18.531], [5.864, 4.652, 18.542], [0.429, 6.103, 21.304], [7.434, 4.726, 22.784], [9.174, 9.943, 20.829], [9.101, 4.711, 18.735], [0.303, 7.262, 17.405], [0.43, 7.533, 22.832], [7.061, 9.635, 14.177], [9.46, 1.089, 12.782], [0.527, 1.349, 15.201], [7.347, 4.363, 14.525], [9.142, 0.688, 17.052], [3.283, 7.586, 15.234], [2.033, 6.01, 17.007], [0.688, 4.49, 13.343], [8.838, 6.156, 9.961], [2.799, 1.387, 14.534], [5.564, 8.089, 17.162], [8.781, 7.328, 13.167], [2.692, 3.032, 17.94], [3.475, 8.613, 13.16]]}, "run_times": ["melt and quench of 2 cells with the learned potential PET-MAD, 64 runs (158 atoms): 2,750 to 7,012 s each on 4 vCPUs (AMD EPYC, Intel Xeon).", "r²SCAN relaxation, 126 runs (158 atoms): 117 to 786 s each on 16 vCPUs (AMD EPYC, Intel Xeon).", "HSE06 single point, 4 runs (158 atoms): 365 to 646 s each on 16 vCPUs (AMD EPYC)."]}